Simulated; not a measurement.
{"formula": "Ba2TeS", "space_group": "P4/mmm", "property": "effective masses", "method": {"name": "r²SCAN+rVV10 without spin–orbit coupling or phonons, as the bare bands' conductivity masses, averaged over each edge's carriers at 300 K", "program": "The DFT code and BoltzTraP2 26.3.1", "known_error": "In our tests against HSE06 with spin–orbit coupling, r²SCAN's mean masses were 8% off for the electrons of 12 semiconductors and 13% off for the holes of nine, which were mostly too light."}, "notes": ["A carrier's mass is the harmonic mean over directions.", "The distance to the next band is the least at one k-point, among the states within 0.1 eV of the edge.", "Spin–orbit coupling on its heavy atoms can change the masses markedly.", "Spin–orbit coupling splits a degenerate valence top, and can make the holes' density-of-states mass lighter.", "The remaining notes are on the crystal's structure and ground state.", "The gap in r²SCAN+rVV10 is typically 20 to 30% too narrow, by our tests.", "With spin–orbit coupling a gap in r²SCAN+rVV10 is usually too narrow, so it needn't be nearer the real one than the gap without."], "caution": "The crystal's structure or ground state is in some doubt; see the notes after the results.", "structure": {"cell": {"a": 4.764, "c": 6.744}, "sites": [["Ba", "1a", 0, 0, 0], ["Ba", "1d", 0.5, 0.5, 0.5], ["Te", "1b", 0, 0, 0.5], ["S", "1c", 0.5, 0.5, 0]], "relaxed_in": "r²SCAN+rVV10", "starting_structure": "a calculated one from the Open Quantum Materials Database"}, "values": {"electron_mass_mₑ": 0.4, "electron_masses_by_direction_mₑ": {"in the ab plane": 0.31, "along c": 0.95}, "electron_density_of_states_mass_mₑ": 0.54, "effective_density_of_conduction_states_at_300_K_per_cm3": 1e+19, "conduction_bottom_at": "Γ", "distance_to_the_next_conduction_band_eV": 0.0, "hole_mass_mₑ": 0.66, "hole_masses_by_direction_mₑ": {"in the ab plane": 0.54, "along c": 1.2}, "hole_density_of_states_mass_mₑ": 1.4, "effective_density_of_valence_states_at_300_K_per_cm3": 4.3e+19, "valence_top_at": "Γ", "distance_to_the_next_valence_band_eV": 0.0}, "ground_state": {"method": "r²SCAN+rVV10", "program": "dft", "energy_above_hull_meV_per_atom": 93, "magnetic_order": "none"}, "notes_on_the_results": {"notes": ["Two bands meet at the valence top, to within 5 meV.", "The remaining notes are on the crystal's structure and ground state.", "Another structure of this formula, one from Alexandria in space group R-3m, lies 62 meV per atom below the crystal."]}, "run_times": {"this_property": ["r²SCAN+rVV10 single point with band energies, 4 runs (4 atoms, 64 k-points): from 5 s (bands at 48 k-points) to 9 s (bands at 155 k-points) on 4 vCPUs (AMD EPYC), summing to 28 s.", "r²SCAN+rVV10 single point with band energies, 2 runs (4 atoms, 64 k-points, bands at 320 k-points): 5 to 10 s each on 16 vCPUs (Intel Xeon).", "BoltzTraP2, band interpolation and Boltzmann transport (4 atoms, 7 bands, 668 irreducible k-points): 23 s on 4 vCPUs (AMD EPYC).", "Together these used 7.4 vCPU-minutes."]}}